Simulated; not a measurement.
{"formula": "In2TeSe2", "space_group": "C2/m", "property": "relaxed structure and formation energy", "method": {"name": "r²SCAN+rVV10", "program": "dft", "known_error": "On layered crystals in our tests, it missed measured formation enthalpies by 0.08 eV per atom and volumes by 1.9% on average. Its competing phases and elements may have used any of our builds. Put on one zero, their energies agreed within 0.13 meV per atom in nine of ten, but about one magnetic run in fifty ended in another state."}, "notes": ["A learned potential took the relaxation's first steps, and DFT finished it. No distortion of lower symmetry was looked for, except any that an order of spins or orbitals brings, so the crystal may be unstable against one.", "The values with spin–orbit coupling rest on a further run, with no atom moved. All the others leave it out.", "The hull is built from a list of measured and predicted phases of these elements, in the same method. Most of those were relaxed by a learned potential and then loosely by DFT, which in a few left the potential's cell as it was.", "A label such as In1 counts that element's sites, in the structure's order.", "The formation energy is relative to fcc In, trigonal Te and trigonal Se.", "Without spin–orbit coupling, a narrow gap in r²SCAN+rVV10 of a compound of Sb, Te, Hg or Tl can be too wide as well as too narrow."], "caution": "Some of these results are doubtful; see the notes after them.", "values": {"formation_energy_eV_per_atom": -0.546, "energy_above_hull_meV_per_atom": 43, "cohesive_energy_eV_per_atom": 3.19, "band_gap_eV": 0.6, "gap_is_direct": false, "least_direct_gap_eV": 0.64, "density_g_per_cm3": 5.86, "volume_Å3_per_atom": 29.17, "magnetic_order": "none", "formation_energy_with_spin_orbit_eV_per_atom": -0.545, "band_gap_with_spin_orbit_eV": 0.63, "least_direct_gap_with_spin_orbit_eV": 0.63, "dimensions_of_bonding": 2, "is_polar": false, "nearest_neighbours_Å": {"In–Se": 2.55, "In–Te": 2.85}, "neighbours": {"In1": "3 Se (1 at 2.55 and 2 at 2.62 Å) and 1 Te at 2.85 Å [InSe₃Te, with angles of 98, 103, 110 and 133°]", "In2": "3 Se (2 at 2.73 and 1 at 2.74 Å) and 3 Te (2 at 2.96 and 1 at 3.27 Å)", "Te": "4 In (1 at 2.85, 2 at 2.96 and 1 at 3.27 Å)", "Se1": "3 In (1 at 2.55 and 2 at 2.73 Å)", "Se2": "3 In (2 at 2.62 and 1 at 2.74 Å)"}, "shortest_distances_of_other_pairs_Å": {"In–In": 3.73}, "lowest_mixture_of_other_formulas": [{"formula": "In2Se3", "space_group": "I4_1/amd", "share_of_atoms": 0.667, "formation_energy_eV_per_atom": -0.674, "structure_is_by_analogy": true}, {"formula": "In2Te3", "space_group": "Cc", "share_of_atoms": 0.333, "formation_energy_eV_per_atom": -0.42, "structure_is_from": "our own calculations"}], "energy_above_that_mixture_meV_per_atom": 43}, "structure": {"cell": {"a": 20.822, "b": 4.094, "c": 6.855, "beta": 93.17}, "sites": [["In", "4i", 0.1149, 0, 0.4701], ["In", "4i", 0.3468, 0, 0.9632], ["Te", "4i", 0.2291, 0, 0.2601], ["Se", "4i", 0.0944, 0, 0.8339], ["Se", "4i", 0.4425, 0, 0.7037]], "relaxed_in": "r²SCAN+rVV10", "before_relaxation": {"source": "a calculated one from the Alexandria database", "space_group": "C2/m", "cell": {"a": 22.697, "b": 4.142, "c": 6.948, "beta": 97.86}, "sites": [["In", "4i", 0.1192, 0, 0.4284], ["In", "4i", 0.3459, 0, 0.9878], ["Te", "4i", 0.2257, 0, 0.2493], ["Se", "4i", 0.1012, 0, 0.7878], ["Se", "4i", 0.4358, 0, 0.756]]}}, "notes_on_the_results": {"notes": ["With a gap as narrow as this crystal's, r²SCAN+rVV10 can put the wrong valley lowest, as it does in Ge.", "Through its 1 Te and 3 Se, In1 shares edges with 2 In, and corners with 5 In (In–Se/Te–In 103 to 172°). Through its 3 Te and 3 Se, In2 shares edges with 6 In, and corners with 3 In (In–Se/Te–In 114 to 172°).", "The strongest bonds, judged by their lengths, form layers, and the shortest contact between those is Se–Se at 3.78 Å.", "Another structure of this formula, one built by analogy with a form of Ga₂TeSe₂, in space group I4_1md, lies 34 meV per atom below the crystal. That structure has a formation energy of −0.580 eV per atom and 33.8 Å³ per atom, and is listed with 10 atoms in its primitive cell. On its own mesh of k-points, that structure's gap is 1.8 eV in r²SCAN+rVV10.", "No moments survive from a start with parallel spins.", "The band gap is indirect, from the zone-boundary point k = (1, 0, 0) to Γ. The least direct gap lies at Γ. Here k is in the reciprocal axes of the conventional cell."]}, "run_times": {"relaxation_and_ground_state": ["The learned potential PET-MAD, first guess at the structure, which DFT may not use (10 atoms): 12 s on 4 vCPUs (Intel Xeon).", "r²SCAN+rVV10 single point, 2 runs (10 atoms): 9 s (48 k-points) and 11 s (36 k-points, spin-polarised) on 4 vCPUs (AMD EPYC).", "r²SCAN+rVV10 relaxation, 3 runs (10 atoms): from 8 s (60 k-points, 2 steps) to 26 s (60 k-points, 13 steps) on 16 vCPUs (AMD EPYC), summing to 45 s.", "r²SCAN+rVV10 single point with band energies, 2 runs (10 atoms, 100 k-points): 8 s (bands at 21 k-points) and 11 s (bands at 130 k-points) on 16 vCPUs (AMD EPYC).", "r²SCAN+rVV10 single point with band energies (10 atoms, 100 k-points, bands at 10 k-points): 15 s on 4 vCPUs (AMD EPYC).", "r²SCAN+rVV10+SOC single point with band energies (10 atoms, 48 k-points, bands at 12 k-points): 15 s on 16 vCPUs (AMD EPYC).", "Together these used 24 vCPU-minutes."]}}